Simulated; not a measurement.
{"formula": "GaAlN2", "space_group": "I-42d", "property": "point defect", "of": {"defect": "O on N's site"}, "method": {"name": "HSE06 supercell at one k-point, with the atoms held where r²SCAN left them after a search in PBEsol, and corrected for its size", "program": "VASP 6.6.1, with our DFT code for the band gap and the permittivities, and pydefect 0.10.1 for the correction", "known_error": "Twenty donors' levels were 0.13 eV from measured ones on average, but the eight deeper than 0.1 eV were 0.3 off and the worst 1.2."}, "notes": ["Charges from +1 to −1 were calculated, in a supercell of 80 atoms whose images lie 9.9 Å apart. There, at one mean-value k-point, away from Γ, VASP relaxed eight defect structures with PBEsol, and then, with r²SCAN, the best at each charge that the defect held. A relaxation stops, often at its first step in the second functional, once it is predicted to gain under 4 meV more in the first or 8 meV in the second, and that gain is counted. One that runs out of steps may have up to 50 meV left. The size correction (after Kumagai and Oba) uses a static permittivity of 8.9.", "Only the nearest neighbours are listed, so longer bonds may be left out.", "The remaining notes are on the crystal's structure and ground state.", "The gap in r²SCAN is typically 20 to 30% too narrow, by our tests."], "caution": "Some of these results are doubtful; see the notes after them.", "structure": {"cell": {"a": 4.432, "c": 8.871}, "sites": [["Ga", "4a", 0, 0, 0], ["Al", "4b", 0, 0, 0.5], ["N", "8d", 0.2626, 0.25, 0.125]], "relaxed_in": "r²SCAN", "starting_structure": "a calculated one from the Alexandria database"}, "values": {"host_band_gap_eV": 4.23, "stable_charges": [1, 0], "further_charges_may_be_stable": true, "transition_levels": [{"charges": "+1/0", "above_valence_band_eV": null, "below_conduction_band_eV": null}]}, "ground_state": {"method": "r²SCAN", "program": "our DFT code", "energy_above_hull_meV_per_atom": 14, "magnetic_order": "none"}, "notes_on_the_results": {"notes": ["VASP then ran HSE06 on three of the defect's structures and on the perfect cell, with the atoms held. Those are the states that were stable in r²SCAN or might become so, and the hybrid hasn't tested any other charge. The valence-band top is the perfect cell's highest level, moved by r²SCAN's step from its k-point to the true top, and the gap of 4.2 eV is HSE06's by our DFT code.", "As the Fermi level rises through the gap, the defect's charge goes from +1 to 0. (+1/0) isn't settled: at a charge of 0, the search for a trapped electron found only one that has at most a quarter of its orbital on any one atom, and whose depth this method can't give. Whatever that state's energy, the charges +1 and −1 cross 4.23 eV above the valence-band top and 0.00 eV below the conduction-band bottom, so the donor level is at least that deep. It isn't known whether the defect can turn negative.", "Counting from the valence-band top, the study from r²SCAN's energies, in the same gap, has (+1/0) not settled.", "At a charge of +1, it has 2 Al at 1.91 Å and 2 Ga at 2.06 Å, where N had 2 Al at 1.89 Å and 2 Ga at 1.95 Å.", "These further numbers aren't settled. By HSE06's own states, at +1, 0 and −1, (+1/0) lies 0.17 eV inside the conduction band. The energy of an electron in a wide orbital depends on the cell. At its one k-point, the perfect crystal's lowest empty level lies 0.85 eV above the conduction-band bottom, and the electron gains up to 0.15 eV by exchange with itself.", "HSE06 often makes so wide a gap too narrow, by a few tenths of an eV or, in the widest, by over 2 eV, so levels may lie further from one edge or both than is given, and one just inside the true gap may be missed.", "The remaining notes are on the crystal's structure and ground state.", "Another structure of this formula, one from the Materials Project in space group P3m1, lies 6 meV per atom below the crystal."]}, "run_times": {"this_property": ["Our DFT code, r²SCAN single point (8 atoms, 5×5×5 k-mesh): 5 s on 4 vCPUs (AMD EPYC).", "Our DFT code, HSE06 single point with band energies (8 atoms, 75 k-points, bands at 1 k-point): 14 s on 16 vCPUs (AMD EPYC).", "Our DFT code, r²SCAN single point with band energies (8 atoms, 245 k-points, bands at 4 k-points): 5 s on 4 vCPUs (AMD EPYC).", "Our DFT code, r²SCAN DFPT Γ-point phonons, permittivity and Born charges with their ground state (8 atoms, 5×5×5 k-mesh, further k-points of its own for the field's response): 22 s on 4 vCPUs (AMD EPYC).", "pydefect, finite-size charge corrections, 12 runs: 2 to 3 s each on 4 vCPUs, summing to 26 s.", "Its runs, timed or not, include those on the perfect crystal, and the semilocal search for the defect's structures."]}}